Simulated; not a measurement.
{"property": "segregation of a dopant, solute or vacancy to a planar fault", "host": "Rh", "host_structure": "fcc", "fault": "coherent twin boundary on (1 1 1)", "guest": "P on a site of Rh", "series": ["Guests on sites of Rh at the coherent twin boundary on (1 1 1) in fcc Rh"], "definition": "A segregation energy is that of the cell with the guest at a site, less that with it at the reference, 8.8 Å from the fault's middle. A negative one means that the fault binds the guest.", "method": "r²SCAN, with plane waves and PAW, in a fixed periodic cell of 192 sites, in which the faults lie 18 Å apart and the guest 9.3 Å from its images. The learned potential PET-MAD, which knows no charge, relaxed 15 starts, with the guest or its neighbours pushed off each site. r²SCAN relaxed every atom, from each ideal site, keeping each start's symmetry. The plane waves faded out smoothly about a cutoff of 450 eV, with Gaussian smearing of 0.2 eV, and energies are taken to zero width. It was relaxed on 4×4×1 k-points, and its energy is on 7×7×2. The DFT code's search for lower electronic states ran on each final structure, on the coarser mesh, and included magnetic ones. PBEsol and RPBE repeated the main sites as single points on r²SCAN's structures, at 360 and 360 eV. The structures were scaled by 0.995 for PBEsol and 1.014 for RPBE, which brings the pure host to that functional's own volume. There is no spin–orbit coupling, and no vibration or temperature. Neighbours are listed out to 3.28 Å, or to 1.22 times the nearest one's distance if that is more. As the guest left the centre of a far site, it was also pushed that way at each site where it had stayed at the centre, and relaxed again.", "known_errors": "No segregation energy has been checked directly. The changes that they imply in an intrinsic fault's energy missed their check against four measured alloys of Cu and Ag, with 5 to 10% of solute: all fell, as measured, but the median error was 75% (8 mJ/m²), and the three of Cu fell too far. Wider or longer cells, or denser k-meshes, moved the energies of ten substitutional solutes in nonmagnetic elemental metals by 0.005 eV (5%) on average, and at most by 0.02. Larger cells weren't tried in compounds. A search with three times the starts and no symmetry changed one of 13 cases drawn at random, none of them an interstitial, by over 0.01 eV. That was Ni in TiN, by 0.06, which can leave its site in several directions. A metal's expansion is an estimate, corrected by the finer mesh's stress and a guessed stiffness, and can differ by 0.05 Å from its relaxed structure's.", "segregation_energy_on_the_site_nearest_the_fault's_middle_eV": {"r2SCAN": -0.067, "PBEsol": -0.08, "RPBE": -0.07}, "agreement": "The methods agree on the sign. They span 0.013, or 18% of their mean size.", "lowest_site_near_the_fault": {"height_ang": -2.2, "segregation_energy_eV": {"r2SCAN": -0.071, "PBEsol": -0.06, "RPBE": -0.064}}, "sites": [{"height_ang": 0.0, "segregation_energy_eV": {"r2SCAN": -0.067, "PBEsol": -0.08, "RPBE": -0.07}, "r2SCAN": {"without_the_guest": {"stacking": "hexagonal", "neighbours_ang": "6 Rh at 2.688, 6 Rh at 2.693", "bader_charge_e": -0.01}, "neighbours_ang": "3 Rh at 2.523, 6 Rh at 2.667, 3 Rh at 2.819", "move_off_the_site_ang": 0.18, "bader_charge_e": -0.09, "segregation_on_the_coarser_mesh_eV": -0.078}}, {"height_ang": -2.2, "segregation_energy_eV": {"r2SCAN": -0.071, "PBEsol": -0.06, "RPBE": -0.064}, "r2SCAN": {"without_the_guest": {"stacking": "cubic", "neighbours_ang": "3 Rh at 2.682, 6 Rh at 2.688, 3 Rh at 2.693", "bader_charge_e": 0.01}, "neighbours_ang": "3 Rh at 2.467, 6 Rh at 2.668, 3 Rh at 2.897", "move_off_the_site_ang": 0.27, "bader_charge_e": -0.06, "segregation_on_the_coarser_mesh_eV": -0.102}}, {"height_ang": -4.39, "segregation_energy_eV": {"r2SCAN": -0.011}, "r2SCAN": {"without_the_guest": {"stacking": "cubic", "neighbours_ang": "3 Rh at 2.682, 9 Rh at 2.688", "bader_charge_e": 0.0}, "neighbours_ang": "3 Rh at 2.509, 6 Rh at 2.665, 3 Rh at 2.834", "move_off_the_site_ang": 0.19, "bader_charge_e": -0.08, "segregation_on_the_coarser_mesh_eV": -0.022}}, {"height_ang": -6.58, "segregation_energy_eV": {"r2SCAN": -0.007}, "r2SCAN": {"without_the_guest": {"stacking": "cubic", "neighbours_ang": "12 Rh at 2.688", "bader_charge_e": 0.0}, "neighbours_ang": "3 Rh at 2.506, 6 Rh at 2.665, 3 Rh at 2.851", "move_off_the_site_ang": 0.21, "bader_charge_e": -0.08, "segregation_on_the_coarser_mesh_eV": -0.005}}, {"height_ang": -8.78, "role": "the reference", "stands_at_eV": 0.0, "r2SCAN": {"without_the_guest": {"stacking": "cubic", "neighbours_ang": "12 Rh at 2.688", "bader_charge_e": 0.0}, "neighbours_ang": "3 Rh at 2.513, 6 Rh at 2.665, 3 Rh at 2.839", "move_off_the_site_ang": 0.2, "bader_charge_e": -0.08}}], "change_in_the_fault's_energy_for_each_percent_of_those_sites_mJ_per_m2": {"about": "It's an estimate for dilute guests spread at random, with no segregation. One part sums the energies on the 5 atomic planes of Rh nearest the fault, and is uncertain by about 0.9, from the reference alone. The other is from the fault's own stress, as each per cent changes the lattice by −0.034%, taken as alike along all axes.", "r2SCAN": -5.7, "its_parts": {"from_the_sites": -5.9, "from_the_lattice": 0.2}}, "relaxation_volume_at_the_reference_from_the_cell's_pressure_r2SCAN_ang3": -1.4, "clean_fault_r2SCAN": {"energy_mJ_per_m2": 118, "expansion_along_the_normal_ang": 0.0, "volume_for_each_site_ang3": 13.73}, "perfect_crystal_r2SCAN": {"space_group": "Fm-3m (225)", "unstrained_cell_to_which_the_indices_refer": {"a_ang": 3.801, "b_ang": 3.801, "c_ang": 3.801, "alpha": 90.0, "beta": 90.0, "gamma": 90.0}, "bulk_modulus_at_fixed_shape_and_sites_GPa": 281}, "structures_r2SCAN": {"about": "The atoms are those nearest the guest, in Å from it, with z along the fault's normal.", "cell_ang": [[8.063, -4.655, 0.0], [0.0, 9.311, 0.0], [0.0, 0.0, 35.118]], "at_a_height_of_0.0_ang": ["P 0.000 0.000 0.000", "Rh -1.336 0.771 -1.996", "Rh 0.000 -1.543 -1.996", "Rh 1.336 0.771 -1.996", "Rh 1.321 2.309 0.187", "Rh 2.660 -0.010 0.187", "Rh -1.339 -2.299 0.187", "Rh 1.339 -2.299 0.187", "Rh -2.660 -0.010 0.187", "Rh -1.321 2.309 0.187", "Rh -1.331 0.768 2.364", "Rh 0.000 -1.536 2.364", "Rh 1.331 0.768 2.364", "Rh -2.697 -1.557 -2.021", "Rh 2.697 -1.557 -2.021", "Rh 0.000 3.114 -2.021", "Rh -2.690 -1.553 2.386", "Rh 2.690 -1.553 2.386", "Rh 0.000 3.106 2.386", "Rh -1.343 -0.775 -4.202", "Rh 0.000 1.551 -4.202", "Rh 1.343 -0.775 -4.202", "Rh 4.030 0.778 -2.017", "Rh -2.689 3.101 -2.017", "Rh -1.341 -3.879 -2.017", "Rh 1.341 -3.879 -2.017", "Rh 2.689 3.101 -2.017", "Rh -4.030 0.778 -2.017", "Rh 4.028 2.326 0.181", "Rh 0.000 -4.651 0.181"], "at_the_reference": ["P 0.000 0.000 0.000", "Rh 1.337 0.772 -1.983", "Rh 0.000 -1.544 -1.983", "Rh -1.337 0.772 -1.983", "Rh 1.326 2.302 0.205", "Rh 2.657 -0.002 0.205", "Rh -1.330 -2.300 0.205", "Rh 1.330 -2.300 0.205", "Rh -2.657 -0.002 0.205", "Rh -1.326 2.302 0.205", "Rh -1.331 -0.768 2.388", "Rh 1.331 -0.768 2.388", "Rh 0.000 1.537 2.388", "Rh -2.695 -1.556 -1.995", "Rh 2.695 -1.556 -1.995", "Rh 0.000 3.112 -1.995", "Rh 2.687 1.551 2.396", "Rh 0.000 -3.103 2.396", "Rh -2.687 1.551 2.396", "Rh -1.342 -0.775 -4.193", "Rh 1.342 -0.775 -4.193", "Rh 0.000 1.550 -4.193", "Rh 1.341 -3.882 -1.995", "Rh -2.691 3.102 -1.995", "Rh 4.030 2.326 0.198", "Rh 0.000 -4.653 0.198", "Rh -4.030 2.326 0.198", "Rh 2.692 -3.102 2.388", "Rh -1.341 3.883 2.388", "Rh 1.342 0.775 4.591"]}, "run_times": ["r²SCAN relaxation of the perfect crystal, in the DFT code (1 atoms): 13 s on 8 vCPUs (AMD EPYC).", "r²SCAN relaxation of a fault, with single points of it and of the perfect crystal, in the DFT code (16 atoms): 461 s on 16 vCPUs (AMD EPYC).", "a search of a guest's sites and forms on the learned potential PET-MAD (192 atoms): 82 s on 16 vCPUs (Intel Xeon).", "r²SCAN runs of the wide cell without a guest, in the DFT code, 2 runs (192 atoms): 247 to 958 s each on 16 vCPUs (AMD EPYC, Intel Xeon).", "r²SCAN relaxation and single point of a guest at one site, in the DFT code, 5 runs (192 atoms): 1,567 to 4,737 s each on 32 vCPUs (AMD EPYC, AMD EPYC 9755, Intel Xeon).", "r²SCAN relaxation and single point of a guest at one site, in the DFT code, 2 runs (192 atoms): 101 to 102 s each on one H100.", "PBEsol search for the perfect crystal's volume, in the DFT code (1 atoms): 7 s on 8 vCPUs (AMD EPYC).", "PBEsol single points on r²SCAN's structures, in the DFT code, 3 runs (192 atoms): 1,257 to 1,968 s each on 16 vCPUs (AMD EPYC).", "RPBE search for the perfect crystal's volume, in the DFT code (1 atoms): 8 s on 8 vCPUs (AMD EPYC).", "RPBE single points on r²SCAN's structures, in the DFT code, 3 runs (192 atoms): 1,375 to 2,535 s each on 16 vCPUs (AMD EPYC, Intel Xeon)."]}